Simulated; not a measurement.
{"formula": "Zr2Rh12P7", "space_group": "P-3", "property": "plasma frequency and Fermi velocity", "method": {"name": "r²SCAN", "program": "The DFT code and BoltzTraP2 26.3.1", "known_error": "In our tests on 28 metals, its plasma frequencies missed the measured ones by 13% in the median and were mostly too high, most of all in the magnets Fe and FeSn, at 1.7 and 2.6 times the measured."}, "notes": ["BoltzTraP2 interpolated the bands from 374 irreducible k-points. The sums over the Fermi surface are at 300 K, without spin–orbit coupling. The plasma frequency is Drude's, unscreened. All electrons are taken to have one mean free path λ, which isn't calculated. Correlations that make electrons heavier are left out."], "structure": {"cell": {"a": 9.51, "c": 3.788}, "sites": [["Zr", "2d", "1/3", "2/3", 0.2525], ["Rh", "6g", 0.0756, 0.4581, 0.7492], ["Rh", "6g", 0.1107, 0.2636, 0.2494], ["P", "1a", 0, 0, 0], ["P", "6g", 0.1221, 0.7156, 0.7454]], "relaxed_in": "r²SCAN", "starting_structure": "a calculated one from the Materials Project"}, "values": {"plasma_frequency_eV": 2.05, "rms_fermi_velocity_1e5_m_per_s": 1.79, "resistivity_times_mean_free_path_1e-16_ohm_m2": 24.5, "lowest_plasma_frequency_eV": 1.63, "highest_plasma_frequency_eV": 2.69, "resistivity_times_mean_free_path_along_best_axis_1e-16_ohm_m2": 14.3, "resistivity_times_mean_free_path_along_worst_axis_1e-16_ohm_m2": 38.3}, "ground_state": {"method": "r²SCAN", "program": "dft", "energy_above_hull_meV_per_atom": 71, "magnetic_order": "none"}, "notes_on_the_results": {"notes": ["The plasma frequency is 1.63 eV in the ab plane and 2.69 along c, with a root mean square of 2.05.", "The resistivity times λ is 38.3 × 10⁻¹⁶ Ω m² in the ab plane and 14.3 along c, with a harmonic mean of 24.5."]}, "run_times": {"this_property": ["r²SCAN single point with band energies, 5 runs (21 atoms, 176 k-points): from 27 s (bands at 55 k-points) to 1.7 min (bands at 374 k-points) on 16 vCPUs (AMD EPYC), summing to 5.8 min.", "BoltzTraP2, band interpolation and Boltzmann transport, 3 runs (21 atoms, 8 bands): from 4 s (128 irreducible k-points) to 5 s (55 irreducible k-points) on 4 vCPUs (Intel Xeon), summing to 13 s.", "Together these used 93 vCPU-minutes."]}}